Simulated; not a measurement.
{"formula": "YPt2ZnGa", "space_group": "I-4m2", "property": "orbital make-up of the electronic states", "method": {"name": "r²SCAN, with Löwdin's projections of the states", "program": "our DFT code", "known_error": "In our tests on 61 crystals, our DFT code and VASP agreed within 0.05 eV on a centre and 1 point on a share nine times in ten, but another choice of orbitals often changes a share by 10 to 60% of itself, and typically moves a centre by 0.1 eV, or by 0.3 for an early metal's d and 0.7 for a metal's p."}, "notes": ["Our DFT code projects the states on free atoms' orbitals, made orthogonal by Löwdin's method, and our own script averages over energy, so counts and shares are approximate.", "A shell's centre is the mean energy of the middle 80% of its filled states, over all its element's atoms, and its marks are the means around their 10% and 90% points. Its count includes its share of the bonds, so a formally empty shell has one too.", "In our tests against measurement (in arXiv:1505.05245 and arXiv:2007.11150), r²SCAN put the d states of Zn and Cd 1.6 to 3.2 eV too high.", "Energies are from the Fermi level, and states are counted down to −12 eV, or −17 for Y 4d, Zn 3d, Ga 4s and Ga 4p. A shell may have gaps between its marks, so its centre is a mean and needn't be a level. Weight in a distant band can pull a mark far out, and the centre too.", "Densities of states are of both spins, and are converged to about 5%, except beside narrow peaks and in dips. Those at the Fermi level are averaged over about 0.1 eV, so beside a steep edge they take in its tail.", "The rest of the states lies in shells that aren't named, such as most elements' outer s, or in no orbital, as between the atoms. Most metals' empty p shells aren't projected on, so their neighbours' counts and shares take in part of that weight.", "The d shell of Y is wide enough to take in part of the neighbours' states, so its weight in the filled states and at the Fermi level can be too high.", "These states are calculated without spin–orbit coupling, which would split Pt 5d."], "values": {"filled_shells": {"Y 4d": {"electrons_per_atom": 1.9, "centre_eV": -3.03, "lower_mark_eV": -5.9, "upper_mark_eV": -0.4}, "Pt 5d": {"electrons_per_atom": 9.1, "centre_eV": -3.64, "lower_mark_eV": -5.2, "upper_mark_eV": -2.2}, "Zn 3d": {"electrons_per_atom": 10.0, "centre_eV": -7.52, "lower_mark_eV": -7.7, "upper_mark_eV": -6.7}, "Ga 4s": {"electrons_per_atom": 1.3, "centre_eV": -7.03, "lower_mark_eV": -9.6, "upper_mark_eV": -1.7}, "Ga 4p": {"electrons_per_atom": 2.5, "centre_eV": -3.94, "lower_mark_eV": -7.4, "upper_mark_eV": -0.6}}, "states_at_the_fermi_level_per_eV_per_atom": 0.44, "mean_states_per_eV_per_atom_in_ranges_from_the_fermi_level": {"−1.5 to 0 eV": 0.39, "−0.3 to 0 eV": 0.42, "0 to 0.3 eV": 0.46, "0 to 1.5 eV": 0.47}, "shares_at_the_fermi_level_percent": {"Y 4d": 29, "Pt 5d": 21, "Ga 4p": 20, "Ga 4s": 4, "the rest": 26}, "states_at_the_fermi_level_per_eV_per_atom_of_its_element": {"Y 4d": 0.63, "Pt 5d": 0.23, "Zn 3d": 0.01, "Ga 4s": 0.091, "Ga 4p": 0.45}}, "structure": {"cell": {"a": 3.888, "c": 12.091}, "sites": [["Y", "2a", 0, 0, 0], ["Pt", "4e", 0, 0, 0.3888], ["Zn", "2c", 0, 0.5, 0.25], ["Ga", "2d", 0, 0.5, 0.75]], "relaxed_in": "r²SCAN", "starting_structure": "a calculated one from the Alexandria database"}, "ground_state": {"method": "r²SCAN", "program": "our DFT code", "energy_above_hull_meV_per_atom": 41, "magnetic_order": "none"}, "notes_on_the_results": {"notes": ["Within 1.5 eV of the Fermi level the density of states, per eV and atom and averaged over about 0.1 eV, is highest (0.53) at +0.55 eV. Within 1.5 eV of the Fermi level it is lowest (0.33) at the lower end of that range."]}, "run_times": {"this_property": ["Our DFT code, r²SCAN single point with density of states (5 atoms, 10×10×10 k-mesh, 18×18×18 k-mesh for the density of states): 20 s on 16 vCPUs (AMD EPYC)."]}}